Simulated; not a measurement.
{"step": "N2H4* → 2 NH2*", "covered_by": "tmm*, 3 in the cell, or 2.2 a nm²", "abbreviations": {"tmm": "trimethylenemethane, C4H6"}, "face": "Ru(10-15)", "about": "Part of a network of reactions for the thermal atomic layer deposition of Ru on itself. The slab was cut from the crystal at rev-vdW-DF2's lattice (a = 2.711, c = 4.276 Å), and is 7.2 Å thick, with its lowest 50% of atoms held. It has narrow (0001) terraces, between steps of both close-packed sorts. In rev-vdW-DF2's tests of this slab with Cl, CO and an adatom, a finer k-mesh than the energies' moved an energy of adsorption by up to 0.01 eV (0.6%), a wider cell (where the site was the same) by 0.01 eV (0.6%), and more held layers by 0.13 eV (7.0%), where the percentages are of those energies' mean size.", "method": "Plane-wave PAW DFT in our DFT code. rev-vdW-DF2 made the structures and vibrations, from starts that learned potentials proposed, and r²SCAN+rVV10, optB88-vdW and RPBE are single points on those structures. optB88-vdW is close kin to rev-vdW-DF2, so their agreement shows little. RPBE has no dispersion, so it binds large fragments too weakly, to the slab and to each other. A star marks what is adsorbed. Energies are electronic, with no zero-point energy unless they say so. PET-MAD ran with D3 dispersion. The slab is Ru80, with its lowest 40 atoms held, in a cell of 1.35 nm² by 22.5 Å, with a dipole correction. Its k-mesh is 2×2 shifted for structures and 3×3 for energies, which are extrapolated from a Gaussian smearing of 0.2 eV. Each energy had a search for lower electronic states. rev-vdW-DF2's also tested for a magnet, and the other methods have spin only where it found one. In a bond or a structure the slab's atoms are marked (s) and the layer's (l), and z is from the slab's highest atom under the layer alone. Atoms count as bonded within 1.22 times the sum of their covalent radii plus 0.1 Å, and hollows of different stacking aren't told apart. Wavenumbers are with the slab held still, so by the reduced mass the stretch of a bond to one of its atoms is too low, by up to about half where that atom is much the lighter. The layer is held still too, so the stretch of a heavy atom's bond to one of its light atoms can be several times too low. The layer's copies are spectators, and whatever the equation names is added to them. Every structure has that same count, which stay whole on the slab but are arranged anew, and its energy is taken against the layer alone, as its own search arranged it, which needn't be the lowest way. What is added can squeeze the spectators into the rest of a small cell, which can cost more than on a wide face at this coverage. Only a metal atom that is added, bare or in a complex, may bond to spectators, and not if one of its ligands is their like. Any other bond to one counts as another species, and so as another step. Whether such a layer would form, or last at a process's temperature, isn't tested here. Each reactant and product is at its lowest found, in a cell of its own with the whole layer.", "the_layer_alone_in_rev-vdW-DF2": {"copies_by_their_bonds": {"C to 1 Ru (×4)": 2, "C to 1 Ru (×3)": 1}}, "search": "The learned potential PET-MAD began 18 scans and 40 guesses with the bonds half made, tried tops in 112 further arrangements of the spectators, and refined the lowest. DFT tried 3 of its lowest paths, and a lower one may exist. Moves between sites, of the spectators too, are taken to be faster than the step.", "known_errors": ["Against 15 barriers of small molecules on Ru, Rh, Ir and NiAl, derived from measurements (three are those of functionals that match molecular beams, one of them RPBE), the mean absolute error was 0.41 eV (46% of the mean size) in rev-vdW-DF2, 0.50 (55%) in r²SCAN+rVV10, 0.35 (39%) in optB88-vdW and 0.16 (18%) in RPBE. On average rev-vdW-DF2 put the 7 from the gas 0.56 eV (77%) too low, the 5 splittings on the surface 0.29 eV (31%) too low and the 3 recombinations 0.28 eV (22%) too high. In rev-vdW-DF2, 29 differences between them of over 0.2 eV (0.87 on average) were 58% off, and 86% had the right sign. So rev-vdW-DF2 missed our pass mark (0.2 eV and 25%, with differences under 50% off and 85% right in sign). RPBE met it. Trends between faces are barely tested. No measured case had a halogen, a precursor or a large ligand, or was on Mo or a silicide.", "That check is of clean faces. Among spectators only two values were checked, water's binding among O on Ru and CO's barrier to burning among O on Rh (with 0.44 of a layer, against the measured 0.5), and the mean absolute error was 0.18 eV (20% of the mean size) in rev-vdW-DF2, 0.33 (37%) in r²SCAN+rVV10, 0.18 (21%) in optB88-vdW and 0.27 (30%) in RPBE. These are too few for a pass.", "A lower arrangement may exist. A fragment that is no step's reactant has seldom had such a start.", "Of 161 random states and tops on covered faces, a search twice as long from another seed found one lower by over 0.1 eV for 29 (18%), by 1.12 eV at most, and only a higher one for 25. It found one for 1 of the 2 that had none.", "In 14 random cases with no spin in the narrower cells, VASP's r²SCAN+rVV10 gave the saddles' heights over their two ends within 0.008 eV of this program's on average (1.0% of their mean size), and 0.04 eV at worst."], "outcome": "The top is a saddle that was converged on DFT's forces, with a negative curvature along its mode. DFT relaxations from its two sides gave the structures before and after it. Those could stop at 0.05 eV/Å, so either may be a shelf and no true minimum.", "top_above_the_reactants_eV": {"covered": {"rev-vdW-DF2": 0.49, "r²SCAN+rVV10": 0.56, "optB88-vdW": 0.46, "RPBE": 0.47, "range": "0.10 eV, 20% of their mean size (0.10 eV without RPBE)"}, "clean": {"rev-vdW-DF2": 0.3, "r²SCAN+rVV10": 0.39, "optB88-vdW": 0.26, "RPBE": 0.27}}, "top_above_the_free_molecule_eV": {"covered": {"r²SCAN+rVV10": -1.4, "optB88-vdW": -1.37, "RPBE": -0.49, "signs": "agree"}, "clean": {"rev-vdW-DF2": -1.74, "r²SCAN+rVV10": -1.85, "optB88-vdW": -1.74, "RPBE": -0.92}}, "top_above_the_products_eV": {"covered": {"rev-vdW-DF2": 2.97, "r²SCAN+rVV10": 3.1, "optB88-vdW": 3.01, "RPBE": 3.49, "range": "0.52 eV, 17% of their mean size (0.13 eV without RPBE)"}, "clean": {"rev-vdW-DF2": 2.72, "r²SCAN+rVV10": 2.93, "optB88-vdW": 2.72, "RPBE": 2.76}}, "reaction_energy_eV": {"covered": {"rev-vdW-DF2": -2.48, "r²SCAN+rVV10": -2.53, "optB88-vdW": -2.56, "RPBE": -3.02, "range": "0.54 eV, 20% of their mean size (0.08 eV without RPBE)", "signs": "agree"}, "clean": {"rev-vdW-DF2": -2.42, "r²SCAN+rVV10": -2.54, "optB88-vdW": -2.46, "RPBE": -2.49}}, "rise_of_the_top_from_the_clean_face_eV": {"r²SCAN+rVV10": 0.46, "optB88-vdW": 0.37, "signs": "agree"}, "rates": {"about": "By transition-state theory, at kT/h over the highest in free energy of the top and the two sides, with no tunnelling, diffusion or count of equivalent paths. Where two fragments meet, a constant is per site, and is to be multiplied by both coverages. The adsorbate's atoms vibrate harmonically on a rigid slab, with imaginary modes and those under 50 cm⁻¹ raised to that, which understates the entropy of what is loosely bound. They leave out the layer's own vibrations and the entropy of its arrangements.", "°C": [200, 300, 400], "forward": {"rev-vdW-DF2_zero_point_change_to_the_top_eV": -0.1, "rev-vdW-DF2_prefactor_over_the_top_at_300_°C_per_s": "9.4e+12", "log10_rate_constant_per_s": {"rev-vdW-DF2": [8.7, 9.6, 10.1], "r²SCAN+rVV10": [8.0, 8.9, 9.6], "optB88-vdW": [9.1, 9.9, 10.4], "RPBE": [9.0, 9.7, 10.3], "range": [1.1, 1.0, 0.8], "range_without_RPBE": [1.1, 1.0, 0.8]}}, "backward": {"rev-vdW-DF2_zero_point_change_to_the_top_eV": -0.01, "rev-vdW-DF2_prefactor_over_the_top_at_300_°C_per_s": "6.9e+12", "log10_rate_constant_per_s": {"rev-vdW-DF2": [-18.8, -13.3, -9.4], "r²SCAN+rVV10": [-20.1, -14.3, -10.3], "optB88-vdW": [-19.2, -13.6, -9.7], "RPBE": [-24.3, -17.8, -13.3], "range": [5.5, 4.5, 3.9], "range_without_RPBE": [1.3, 1.0, 0.9]}}, "from_the_gas": {"about": "Of an ideal gas that is trapped at every collision, and then either leaves or takes this step, on 15 sites a nm². It assumes a free way to where the path begins, which may be a ready hole in the layer, so the real chance may be orders of magnitude lower.", "collisions_per_site_and_s_at_10_Pa": [14000.0, 13000.0, 12000.0], "log10_chance_per_collision_if_the_way_in_is_free": {"rev-vdW-DF2": [0.0, 0.0, 0.0], "r²SCAN+rVV10": [0.0, 0.0, 0.0], "optB88-vdW": [0.0, 0.0, 0.0], "RPBE": [0.0, -0.1, -0.2], "range": [0.0, 0.1, 0.2], "range_without_RPBE": [0.0, 0.0, 0.0]}}}, "in_rev-vdW-DF2": {"apart": {"N2H4*": "N to 1 Ru (×2)", "NH2*": "N to 2 Ru"}, "along_the_path": {"before": {"eV_against_the_top_on_the_structures_mesh": -0.38, "parting_N1–N4_Å": 1.46, "bonded": "N to 1 Ru (×2)"}, "top": {"eV_against_the_top_on_the_structures_mesh": 0.0, "parting_N1–N4_Å": 1.82, "bonded": "N to 1 Ru (×2)"}, "after": {"eV_against_the_top_on_the_structures_mesh": -1.61, "parting_N1–N4_Å": 2.97, "bonded": "N to 2 Ru; N to 1 Ru"}}, "at_the_top": {"bonds_to_the_slab_Å": {"N1–Ru(s)": [2.05], "N4–Ru(s)": [2.07]}, "own_bonds_Å": {"N1–H2": 1.02, "N1–H3": 1.03, "N1–N4": 1.82, "N4–H5": 1.03, "N4–H6": 1.03}, "bader_charge_e": -0.08, "bader_charges_e": {"N1": -0.78, "H2": 0.38, "H3": 0.38, "N4": -0.79, "H5": 0.38, "H6": 0.36}, "work_function_eV": {"the_layer_alone": 4.23, "with_it": 3.72}, "wavenumbers_cm-1": "509i 71 130 180 370 416 533 547 801 844 876 948 1439 1464 3247 3300 3362 3424", "to_the_nearest_spectators_Å": ["H3–H(l) 2.12", "N4–H(l) 2.56", "H5–H(l) 3.76"], "structure_Å": "N1 0.00 0.00 1.81; H2 0.74 0.11 2.51; H3 -0.79 -0.52 2.22; N4 -0.57 1.73 1.68; H5 -1.58 1.56 1.57; H6 -0.38 2.18 2.58; Ru(s) 0.57 -0.31 -0.13; Ru(s) 0.26 2.29 -0.13; H(l) -2.73 -0.93 1.48; H(l) -1.59 4.06 1.91; H(l) -4.82 3.38 2.21"}}, "doubts": ["The barrier to getting through the layer from the gas has no estimate here, and may be what limits this step."], "notes_on_the_results": {"doubts": ["The top is taken against the reactant's rearranged layer too."]}, "run_times": ["a search for a fragment's layers with the learned potential PET-MAD (160 atoms): 4,257 s on 16 vCPUs (AMD EPYC).", "anneals by molecular dynamics, and relaxations with a learned potential, and not DFT (110 atoms): 30 s on one shared H100.", "relaxations with a learned potential, and not DFT (110 atoms): 2 s on one shared H100.", "rev-vdW-DF2 relaxation of a slab in our DFT code, 5 runs (110 atoms): 142 to 677 s each on 16 vCPUs (AMD EPYC, Intel Xeon).", "rev-vdW-DF2 single point on a slab in our DFT code, with a search for lower electronic states, 4 runs (110 to 116 atoms): 73 to 592 s each on 16 vCPUs (AMD EPYC, Intel Xeon).", "a search for a fragment's poses with the learned potential PET-MAD (86 atoms): 300 s on 16 vCPUs (Intel Xeon).", "a search for a step's saddles with the learned potential PET-MAD, 2 runs (86 to 116 atoms): 1,268 to 2,677 s each on 16 vCPUs (AMD EPYC).", "a search for a fragment's poses among spectators with the learned potential PET-MAD (116 atoms): 675 s on 16 vCPUs (Intel Xeon).", "rev-vdW-DF2 search for a saddle and its ends in our DFT code, with the learned potential PET-MAD choosing the steps (116 atoms): 1,654 s on 16 vCPUs (Intel Xeon).", "r²SCAN+rVV10 single point on a slab in our DFT code, with a search for lower electronic states, 2 runs (110 to 116 atoms): 237 to 245 s each on 16 vCPUs (AMD EPYC).", "optB88-vdW single point on a slab in our DFT code, with a search for lower electronic states, 2 runs (110 to 116 atoms): 73 to 132 s each on 16 vCPUs (AMD EPYC, Intel Xeon).", "RPBE single point on a slab in our DFT code, with a search for lower electronic states, 2 runs (110 to 116 atoms): 63 to 183 s each on 16 vCPUs (AMD EPYC, Intel Xeon).", "rev-vdW-DF2 force constants of an adsorbate by finite differences in our DFT code (116 atoms): 1,012 s on 16 vCPUs (AMD EPYC)."]}